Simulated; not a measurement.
{"formula": "YGeCl5", "space_group": "C2/c", "property": "Bader charges", "method": {"name": "r²SCAN+rVV10, with Bader's analysis of the density", "program": "our DFT code", "known_error": "In our tests on over 100 crystals, our DFT code's and VASP's mean charges of an element differed by 0.01 e in the median, and by about 0.3 e at most, in perchlorates, where our DFT code's match a calculation with all the electrons."}, "notes": ["Sites are numbered by element in the order of the structure's list, and are given only where an element's atoms differ by 0.05 e or more.", "A Bader charge is not an oxidation state: in a salt it's usually smaller, and in an alloy it also counts how the atoms share the space.", "Our own script averages the atoms' charges, and gives any maximum of the density on a bond between two like atoms of a non-metal or metalloid to those atoms.", "The remaining notes are on the crystal's structure and ground state.", "The gap of a halide in r²SCAN+rVV10 is typically 25 to 35% too narrow, by our tests."], "caution": "The crystal's structure or ground state is in some doubt; see the notes after the results.", "values": {"mean_charges_e": {"Y": 2.19, "Ge": 1.2, "Cl": -0.68}, "charges_of_unlike_sites_e": {"Cl1": -0.75, "Cl2": -0.64, "Cl3": -0.68}, "mean_basin_volumes_Å3": {"Y": 14.1, "Ge": 19.6, "Cl": 32.2}}, "structure": {"cell": {"a": 9.871, "b": 8.63, "c": 10.16, "beta": 114.65}, "sites": [["Y", "4c", 0.25, 0.25, 0], ["Ge", "4e", 0, 0.1113, 0.25], ["Cl", "4e", 0, 0.7354, 0.25], ["Cl", "8f", 0.0934, 0.317, 0.1492], ["Cl", "8f", 0.2051, 0.0447, 0.5136]], "relaxed_in": "r²SCAN+rVV10", "starting_structure": "a calculated one from the Alexandria database"}, "ground_state": {"method": "r²SCAN+rVV10", "program": "our DFT code", "energy_above_hull_meV_per_atom": 101, "magnetic_order": "none"}, "notes_on_the_results": {"notes": ["The remaining notes are on the crystal's structure and ground state.", "The crystal's relaxation moved far from the starting structure."]}, "run_times": {"this_property": ["Our DFT code, r²SCAN+rVV10 single point with Bader charges (14 atoms, 120 k-points): 19 s on 16 vCPUs (Intel Xeon)."]}}